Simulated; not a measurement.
{"formula": "YMnO3", "space_group": "P6_3/mmc", "property": "effective masses", "method": {"name": "r²SCAN+U without spin–orbit coupling or phonons, as the bare bands' conductivity masses, averaged over each edge's carriers at 300 K", "program": "The DFT code and BoltzTraP2 26.3.1", "known_error": "We have no test on magnets, whose masses depend strongly on the functional and the U."}, "notes": ["A carrier's mass is the harmonic mean over directions.", "The distance to the next band is the least at one k-point, among the states within 0.1 eV of the edge.", "The masses are averaged over magnetic domains.", "The moments are held in their order, which a real crystal may have lost at 300 K. Another order, even of nearly the same energy, can halve or double a heavy mass.", "These masses can depend strongly on the U, and with the same U two codes differed by a quarter in one of our tests. Real carriers in such a crystal may hop as small polarons, which are left out.", "The remaining notes are on the crystal's structure and ground state.", "A real form can lie above another if it is made at high pressure or temperature. DFT can also misrank two forms, as r²SCAN puts rutile above anatase, and hcp Co above bcc.", "In our tests on oxides, the gap in r²SCAN with a U missed measured ones by 0.5 eV on average, and was about as often too wide as too narrow.", "r²SCAN+U can choose the wrong magnetic order, or give one to a crystal that really has none."], "caution": "Some of these results are doubtful; see the notes after them.", "values": {"electron_mass_mₑ": 0.94, "electron_masses_by_direction_mₑ": {"in the ab plane": 0.63, "along c": 27}, "electron_density_of_states_mass_mₑ": 1.8, "effective_density_of_conduction_states_at_300_K_per_cm3": 5.9e+19, "distance_to_the_next_conduction_band_of_its_spin_eV": 0.0, "hole_mass_mₑ": 1.1, "hole_masses_by_direction_mₑ": {"in the ab plane": 0.8, "along c": 8.7}, "hole_density_of_states_mass_mₑ": 2.1, "effective_density_of_valence_states_at_300_K_per_cm3": 7.4e+19, "distance_to_the_next_valence_band_of_its_spin_eV": 0.0}, "structure": {"cell": {"a": 3.582, "c": 11.252}, "sites": [["Y", "2a", 0, 0, 0], ["Mn", "2c", "1/3", "2/3", 0.25], ["O", "2b", 0, 0, 0.25], ["O", "4f", "1/3", "2/3", 0.0846]], "relaxed_in": "r²SCAN+U (U = 1.7 eV on Mn)", "starting_structure": "a calculated one from the Materials Project"}, "ground_state": {"method": "r²SCAN+U", "program": "dft", "energy_above_hull_meV_per_atom": 22, "magnetic_order": "antiferromagnetic"}, "notes_on_the_results": {"notes": ["The gap of these bands, 1.13 eV, is well under HSE06's, 2.35, but HSE06 can overstate the gaps of such compounds, so either may be the nearer.", "The magnetic cell is twice as large as the crystal's primitive cell. That folds the bands, so the next band can be the same one, brought from another wavevector.", "The remaining notes are on the crystal's structure and ground state.", "The crystal lies 22 meV per atom above another structure of this formula, a measured one (COD 2011820) in space group P6_3cm.", "In its magnetic order, a distortion strains the crystal by up to 0.3%, which is averaged out in the structure that is given."]}, "run_times": {"this_property": ["r²SCAN+U single point with band energies, 6 runs (20 atoms, 490 k-points, spin-polarised): from 29 s (bands at 50 k-points) to 52 s (bands at 247 k-points) on 16 vCPUs (AMD EPYC), summing to 4.2 min.", "BoltzTraP2, band interpolation and Boltzmann transport (20 atoms, 8 bands, 572 irreducible k-points): 14 s on 4 vCPUs (Intel Xeon).", "Together these used 68 vCPU-minutes."]}}